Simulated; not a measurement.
{"formula": "Rb2SrCeS4", "space_group": "P2/m", "property": "relaxed structure and formation energy", "method": {"name": "r²SCAN+rVV10", "program": "dft", "known_error": "On compounds with a large volume per atom in our tests, it missed measured formation enthalpies by 0.06 eV per atom and volumes by 1.7% on average. Its competing phases and elements may have used any of our builds. Put on one zero, their energies agreed within 0.13 meV per atom in nine of ten, but about one magnetic run in fifty ended in another state."}, "notes": ["A learned potential took the relaxation's first steps, and DFT finished it. No distortion of lower symmetry was looked for, except any that an order of spins or orbitals brings, so the crystal may be unstable against one.", "The hull is built from a list of measured and predicted phases of these elements, in the same method. Most of those were relaxed by a learned potential and then loosely by DFT, which in a few left the potential's cell as it was.", "A label such as Rb1 counts that element's sites, in the structure's order.", "The formation energy is relative to bcc Rb, fcc Sr (ferromagnetic in r²SCAN+rVV10, unlike the real metal; the moments lower that metal by about 8 meV per Sr atom), fcc Ce and orthorhombic S₈.", "Our list of phases has no other structure of this formula, so none was compared.", "r²SCAN leaves the 4f electron of trivalent Ce at the Fermi level, which can make an insulator a metal. A partly filled 4f shell has several states in r²SCAN, and a calculation can end in one that is up to 0.1 eV per atom above the lowest.", "The gap in r²SCAN+rVV10 is typically 20 to 30% too narrow, by our tests."], "caution": "Some of these results are doubtful; see the notes after them.", "values": {"formation_energy_eV_per_atom": -1.982, "energy_above_hull_meV_per_atom": 8, "cohesive_energy_eV_per_atom": 4.51, "band_gap_eV": 1.14, "gap_is_direct": false, "least_direct_gap_eV": 1.15, "density_g_per_cm3": 3.72, "volume_Å3_per_atom": 29.41, "magnetic_order": "none", "dimensions_of_bonding": 3, "is_polar": false, "nearest_neighbours_Å": {"Ce–S": 2.7, "Sr–S": 2.96, "Rb–S": 3.26}, "neighbours": {"Rb1": "6 S (4 at 3.42 and 2 at 3.48 Å) [RbS₆ octahedron, angles 77 to 103°]", "Rb2": "6 S (2 at 3.26 and 4 at 3.28 Å) [RbS₆ octahedron, angles 74 to 106°]", "Sr": "6 S (4 at 2.96 and 2 at 2.97 Å) [SrS₆ octahedron, angles 81 to 99°]", "Ce": "6 S (2 at 2.70 and 4 at 2.81 Å) [CeS₆ octahedron, angles 82 to 98°]", "S1": "1 Ce at 2.70 Å, 2 Sr at 2.96 Å and 3 Rb (2 at 3.28 and 1 at 3.48 Å)", "S2": "2 Ce at 2.81 Å, 1 Sr at 2.97 Å and 3 Rb (1 at 3.26 and 2 at 3.42 Å)"}, "lowest_mixture_of_other_formulas": [{"formula": "Rb3SrCe2S6", "space_group": "C2/m", "share_of_atoms": 0.75, "formation_energy_eV_per_atom": -2.055, "structure_is_from": "Alexandria"}, {"formula": "Rb2S2", "space_group": "P-62m", "share_of_atoms": 0.125, "formation_energy_eV_per_atom": -1.103, "structure_is_from": "the Materials Project"}, {"formula": "SrS", "space_group": "Fm-3m", "share_of_atoms": 0.125, "formation_energy_eV_per_atom": -2.489, "structure_is_from": "the Materials Project"}], "energy_above_that_mixture_meV_per_atom": 8}, "structure": {"cell": {"a": 7.33, "b": 4.239, "c": 7.951, "beta": 107.76}, "sites": [["Rb", "1a", 0, 0, 0], ["Rb", "1e", 0.5, 0.5, 0], ["Sr", "1f", 0, 0.5, 0.5], ["Ce", "1g", 0.5, 0, 0.5], ["S", "2m", 0.26, 0, 0.699], ["S", "2n", 0.287, 0.5, 0.3043]], "relaxed_in": "r²SCAN+rVV10", "before_relaxation": {"source": "a calculated one from the Alexandria database", "space_group": "P2/m", "cell": {"a": 7.408, "b": 4.285, "c": 8.033, "beta": 107.87}, "sites": [["Rb", "1a", 0, 0, 0], ["Rb", "1e", 0.5, 0.5, 0], ["Sr", "1f", 0, 0.5, 0.5], ["Ce", "1g", 0.5, 0, 0.5], ["S", "2m", 0.26, 0, 0.6966], ["S", "2n", 0.2888, 0.5, 0.3068]]}}, "notes_on_the_results": {"notes": ["Through its 6 S, Sr shares edges with 2 Sr and 4 Ce. Through its 6 S, Ce shares edges with 4 Sr and 2 Ce. That count leaves out Rb.", "No moments survive from a start with parallel spins.", "The band gap is indirect, from the zone-boundary point k = (0.5, 0, −0.5) to the zone-boundary point k = (0.5, 0.5, 0). The least direct gap lies at the zone-boundary point k = (0.5, 0, −0.5). Here k is in the reciprocal axes of the conventional cell.", "Its Ce comes out tetravalent, with no moment, which is doubtful in a compound without N, O, F or Cl: in our tests Ce was trivalent in all 30 such compounds that had a gap and a measured structure, though most of their formulas ask for that. So the real crystal, if it exists, may have moments on Ce, and then a narrower gap or none, whatever the method's usual error."]}, "run_times": {"relaxation_and_ground_state": ["The learned potential PET-MAD, first guess at the structure, which DFT may not use (8 atoms): 15 s on 4 vCPUs (AMD EPYC).", "r²SCAN+rVV10 single point, 2 runs (8 atoms): 12 s (36 k-points, spin-polarised) and 17 s (168 k-points) on 4 vCPUs (AMD EPYC).", "r²SCAN+rVV10 relaxation (8 atoms, 36 k-points, 5 steps): 14 s on 4 vCPUs (AMD EPYC).", "r²SCAN+rVV10 single point with band energies (8 atoms, 36 k-points, bands at 109 k-points): 7 s on 16 vCPUs (Intel Xeon).", "r²SCAN+rVV10 single point with band energies (8 atoms, 36 k-points, bands at 46 k-points): 15 s on 4 vCPUs (Intel Xeon).", "Together these used 6.7 vCPU-minutes."]}}